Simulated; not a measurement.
{"formula": "La2Pd4Al3Ge", "space_group": "P-4m2", "property": "relaxed structure and formation energy", "method": {"name": "r²SCAN", "program": "dft", "known_error": "On alloys and other crystals with few anions or none in our tests, it missed measured formation enthalpies by 0.05 eV per atom and volumes by 1.5% on average. Its competing phases and elements may have used any of our builds. Put on one zero, their energies agreed within 0.13 meV per atom in nine of ten, but about one magnetic run in fifty ended in another state."}, "notes": ["A learned potential took the relaxation's first steps, and DFT finished it. No distortion of lower symmetry was looked for, except any that an order of spins or orbitals brings, so the crystal may be unstable against one.", "The hull is built from a list of measured and predicted phases of these elements, in the same method. Most of those were relaxed by a learned potential and then loosely by DFT, which in a few left the potential's cell as it was.", "In our tests the cohesive energies of 22 transition metals missed by 0.4 eV per atom on average, and a compound carries its elements' errors in proportion.", "The states at the Fermi level are averaged over about 0.1 eV.", "A label such as Pd1 counts that element's sites, in the structure's order.", "The formation energy is relative to double hcp La, fcc Pd (ferromagnetic in r²SCAN, unlike the real metal; the moments lower that metal by about 10 meV per Pd atom), fcc Al and diamond Ge.", "Our list of phases has no other structure of this formula, so none was compared."], "structure": {"cell": {"a": 4.417, "c": 10.071}, "sites": [["La", "2g", 0, 0.5, 0.2534], ["Pd", "1a", 0, 0, 0], ["Pd", "1b", 0.5, 0.5, 0], ["Pd", "2g", 0, 0.5, 0.6284], ["Al", "1c", 0.5, 0.5, 0.5], ["Al", "2g", 0, 0.5, 0.8794], ["Ge", "1d", 0, 0, 0.5]], "relaxed_in": "r²SCAN", "before_relaxation": {"source": "a calculated one from the Alexandria database", "space_group": "P-4m2", "cell": {"a": 4.39, "c": 10.3}, "sites": [["La", "2g", 0, 0.5, 0.2561], ["Pd", "1a", 0, 0, 0], ["Pd", "1b", 0.5, 0.5, 0], ["Pd", "2g", 0, 0.5, 0.6307], ["Al", "1c", 0.5, 0.5, 0.5], ["Al", "2g", 0, 0.5, 0.8767], ["Ge", "1d", 0, 0, 0.5]]}}, "values": {"formation_energy_eV_per_atom": -0.884, "energy_above_hull_meV_per_atom": 52, "cohesive_energy_eV_per_atom": 4.78, "band_gap_eV": 0.0, "states_at_fermi_level_per_eV_per_atom": 0.61, "unenhanced_sommerfeld_coefficient_mJ_per_K2_per_mol_of_atoms": 1.43, "density_g_per_cm3": 7.24, "volume_Å3_per_atom": 19.64, "magnetic_order": "none", "dimensions_of_bonding": 3, "is_polar": false, "nearest_neighbours_Å": {"Pd–Al": 2.52, "Pd–Ge": 2.56, "La–Al": 3.32}, "neighbours": {"La": "6 Al (2 at 3.32 and 4 at 3.40 Å), 2 Ge at 3.32 Å and 8 Pd (4 at 3.34 and 4 at 3.38 Å)", "Pd1 and Pd2": "4 Al at 2.52 Å, 4 Pd at 3.12 Å and 4 La at 3.38 Å", "Pd3": "3 Al (1 at 2.53 and 2 at 2.56 Å), 2 Ge at 2.56 Å and 4 La at 3.34 Å", "Al1": "4 Pd at 2.56 Å, 4 Ge at 3.12 Å and 4 La at 3.32 Å", "Al2": "5 Pd (4 at 2.52 and 1 at 2.53 Å) and 4 La at 3.40 Å", "Ge": "4 Pd at 2.56 Å, 4 Al at 3.12 Å and 4 La at 3.32 Å"}, "shortest_distances_of_other_pairs_Å": {"Al–Al": 3.96}, "lowest_mixture_of_other_formulas": [{"formula": "LaPd3Al2", "space_group": "Pnma", "share_of_atoms": 0.45, "formation_energy_eV_per_atom": -0.915, "structure_is_from": "OQMD"}, {"formula": "PdAl", "space_group": "P2_13", "share_of_atoms": 0.3, "formation_energy_eV_per_atom": -0.926, "structure_is_from": "the Materials Project"}, {"formula": "La4Ge3", "space_group": "I-43d", "share_of_atoms": 0.175, "formation_energy_eV_per_atom": -0.974, "structure_is_by_analogy": true}, {"formula": "LaPdGe", "space_group": "Pnma", "share_of_atoms": 0.075, "formation_energy_eV_per_atom": -1.019, "structure_is_by_analogy": true}], "energy_above_that_mixture_meV_per_atom": 52}, "notes_on_the_results": {"notes": ["No lower state came from starting with parallel or opposed spins."]}, "run_times": {"relaxation_and_ground_state": ["The learned potential PET-MAD, first guess at the structure, which DFT may not use (10 atoms): 11 s on 4 vCPUs (Intel Xeon).", "r²SCAN single point, 8 runs (10 atoms): from 10 s (196 k-points, light settings) to 34 s (192 k-points, spin-polarised, light settings) on 4 vCPUs (AMD EPYC), summing to 2.9 min.", "r²SCAN single point, 4 runs (20 atoms, spin-polarised, light settings): from 19 s (98 k-points) to 29 s (96 k-points) on 16 vCPUs (AMD EPYC), summing to 89 s.", "r²SCAN relaxation (10 atoms, 196 k-points, 5 steps): 23 s on 4 vCPUs (AMD EPYC).", "r²SCAN single point with band energies (10 atoms, 256 k-points, bands at 115 k-points): 14 s on 16 vCPUs (AMD EPYC).", "Together these used 41 vCPU-minutes."]}}